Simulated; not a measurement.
{"formula": "TaRhSn", "space_group": "F-43m", "property": "Pockels effect", "method": {"name": "r²SCAN perturbation theory for χ⁽²⁾, the Raman tensors, the Born charges and the vibrations at Γ, in a clamped cell at 0 K and at low optical frequency", "program": "The DFT code, with our own scripts for combining those by Veithen, Gonze and Ghosez's formula", "known_error": "In our tests on three crystals whose gaps in r²SCAN are under 1.5 eV, CdSe's r was 0.9 times the measured one, GaAs's 1.4 times, and CuCl's had the wrong sign."}, "notes": ["r is in Voigt's notation, with x, y and z along a, b and c. Symmetry gives the entries that aren't listed, and all change sign in the inverted crystal.", "Each largest value is over all polarisations of the light and directions of the field. The field's sense, which isn't given, is the one that makes r positive, and its parts' signs follow that.", "A field E changes the refractive index n by −n³rE/2.", "A direction in square brackets is a lattice vector's.", "The values leave out spin–orbit coupling.", "The remaining notes are on the crystal's structure and ground state.", "In an intermetallic compound, boride, carbide or silicide of a transition metal, the gap in r²SCAN can be too wide as well as too narrow.", "With spin–orbit coupling a gap in r²SCAN is usually too narrow, so it needn't be nearer the real one than the gap without."], "structure": {"cell": {"a": 6.155}, "sites": [["Ta", "4a", 0, 0, 0], ["Rh", "4c", 0.25, 0.25, 0.25], ["Sn", "4b", 0.5, 0.5, 0.5]], "relaxed_in": "r²SCAN", "starting_structure": "a calculated one from the Materials Project"}, "values": {"largest_r_pm_per_V": 2.2, "largest_n3r_pm_per_V": 173, "largest_n3r_over_the_permittivity_along_the_field_pm_per_V": 6.48, "of_the_largest_r": {"light_polarised": "along [111]", "field": "along [111]", "electrons_part_pm_per_V": 1.12, "ions_part_pm_per_V": 1.08, "clamped_permittivity_along_the_field": 26.7, "vibrations_that_give_most": [{"frequency_cm-1": 162, "part_pm_per_V": 0.78, "kinetic_energy": "51% on Ta and 43% on Sn"}, {"frequency_cm-1": 223, "part_pm_per_V": 0.3, "kinetic_energy": "69% on Rh and 27% on Sn"}]}, "r_pm_per_V": {"r41": -1.91}, "electrons_parts_pm_per_V": {"r41": -0.97}, "ions_parts_pm_per_V": {"r41": -0.94}, "refractive_index": 4.281}, "ground_state": {"method": "r²SCAN", "program": "dft", "energy_above_hull_meV_per_atom": 0, "magnetic_order": "none"}, "notes_on_the_results": {"notes": ["The electrons' response keeps r²SCAN's own gap, which is about 1.2 eV on its k-mesh, though a mesh can miss the band edges. The cell is clamped, as above its acoustic resonances, so the part that a piezoelectric strain adds is left out.", "The product n³r is largest for about the same light and field as r.", "The ratio of n³r to the clamped permittivity along the field is largest for about the same light and field as r."]}, "run_times": {"this_property": ["r²SCAN DFPT Raman tensors and χ⁽²⁾ with their ground state (3 atoms, 6×6×6 k-mesh, 10×10×10 k-mesh for the density and further k-points of its own for the field's response): 40 s on 16 vCPUs (AMD EPYC).", "r²SCAN DFPT Γ-point phonons, permittivity and Born charges with their ground state (3 atoms, 6×6×6 k-mesh, 8×8×8 k-mesh for the density and further k-points of its own for the field's response): 17 s on 4 vCPUs (Intel Xeon 6975P-C).", "Together these used 12 vCPU-minutes."]}}